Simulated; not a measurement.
{"formula": "MnH2C6O4S", "space_group": "C2/c", "property": "band gap", "method": {"name": "HSE06, without phonons or spin–orbit coupling", "program": "dft", "known_error": "In our tests on eight chalcogenides of divalent manganese, HSE06 missed the measured gap by 0.3 eV on average, and was about 1 eV too narrow in the one oxide."}, "notes": ["Whether the gap is direct is judged in the zone of the magnetic cell, which is twice as large as the crystal's primitive cell and folds its bands.", "Excitations within a partly filled d shell can absorb light far below this gap.", "The remaining notes are on the crystal's structure and ground state.", "r²SCAN+rVV10 can choose the wrong magnetic order, or give one to a crystal that really has none."], "structure": {"cell": {"a": 4.562, "b": 26.264, "c": 6.033, "beta": 110.16}, "sites": [["Mn", "4e", 0, 0.2228, 0.25], ["H", "8f", 0.2246, 0.4277, 0.9668], ["C", "8f", 0.071, 0.369, 0.1611], ["C", "8f", 0.1227, 0.4173, 0.0976], ["C", "8f", 0.1399, 0.3248, 0.0345], ["O", "8f", 0.0236, 0.2842, 0.4881], ["O", "8f", 0.1518, 0.1696, 0.0547], ["S", "4e", 0, 0.4624, 0.25]], "relaxed_in": "r²SCAN+rVV10", "starting_structure": "a measured one from the Crystallography Open Database"}, "values": {"band_gap_eV": 3.84, "gap_type": "indirect, but nearly direct", "least_direct_gap_eV": 3.87}, "ground_state": {"method": "r²SCAN+rVV10", "program": "dft", "energy_above_hull_meV_per_atom": 200, "band_gap_eV": 2.27, "magnetic_order": "antiferromagnetic"}, "run_times": {"this_property": ["HSE06 single point with band energies (56 atoms, 16 k-points, bands at 6 k-points, spin-polarised): 1.9 min on 32 vCPUs (AMD EPYC)."]}}